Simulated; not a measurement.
{"film": "amorphous In–Mg oxide (In:Mg = 5:1)", "defect": "one added H", "series": "Added H atoms in amorphous In–Mg oxide (In:Mg = 5:1), from site to site", "method": "Plane-wave PAW DFT in our DFT code, at the one k-point (¼, ¼, ¼) and at the film's own fixed lattice. r²SCAN found the structures, with the middle of a smooth cutoff at 330 eV in the searches and then at 540 eV. HSE06, DD-PBE0 and HISS are single points at those structures, at 510 eV. DD-PBE0 has 1/ε∞ = 0.254 of exact exchange, by the film's calculated ε∞, and HISS is a double range-separated hybrid. An even number of electrons was relaxed without spin, and then tested for a lower magnetic state in r²SCAN, but in the hybrids only at saddles with a narrow gap. \"HSE06, relaxed\" is no single point, but has each structure converged again in HSE06. At each charge DFT relaxed starting structures about the site, and for a full shell that stayed there a learned potential proposed more. The lowest form at the site was taken, which needn't be the lowest in the cell. Where hops were searched, it then settled, step by step, into any lower minimum that it reaches with its electrons kept, either over less than 0.2 eV or, if that minimum is no hop away, by a way no higher than its lowest hop. Values are for the settled form unless they say otherwise. H was searched throughout one sphere, of radius 3.5 Å about an O, so its forms lie at different places. At +1 it's a hydroxyl. At −1 it was searched as H⁻ on metal, and separately as a hydroxyl beside two electrons that metals trap within 4.2 Å of the H, and a level takes the lower of those in each method unless it says otherwise. That second search mostly began by drawing two metals together as the O between them made way, or by making room for a lone pair on any Sn, Sb or Ge. It had no learned potential, hops or settling, so how fast its form arises is unknown, and charge 0 wasn't started from it. A formation energy has the Fermi level at the conduction edge, counts O from ½O₂ and H from ½H₂ at rest, and has Kumagai and Oba's correction for a charge's images. A level (q/q′) is the Fermi level at which those charges tie. Levels are counted from the same method's conduction edge in the perfect cell, with its atoms at rest, so a negative one is in the gap and a positive one in the band. That edge is at Γ, from a 2×2×2 mesh. Electrons that spread over more than a quarter of the atoms are the band's, and give no value. Atoms' shares and charges, lengths and harmonic wavenumbers are r²SCAN's. A free energy adds the ideal gas and three modes for each atom that comes or goes, and no other change in the film's vibrations or edges. To see whether the glass itself had relaxed, each full shell's form was undone, with any missing O put back in the best of up to 25 holes. A form one hop away wasn't, and may include such a gain. It's the end of one of the lowest few hops, and others may end lower. A metal counts as bonded to O and to H within 2.65 and 2.45 Å for In and 2.65 and 2.45 Å for Mg. A bond to O is broken or made if it passes that by 0.15 Å on both sides. Coordinates are in Å from the O, the vacant site, the H or the middle of two H.", "film's_making": "The film is modelled by 6 cubic and periodic cells of 145 atoms, with no surface and no hydrogen of their own. They're fully oxidised (In at +3, Mg at +2), so no cation dopes them, and they have no carriers. A learned potential cooled each from a melt, at 30 K/ps from 1,900 to 700 K, at no pressure. Its cations began mixed at random, and cells so small can't show whether they would separate. 2 more of this film's cells were dropped for beginning to crystallise. r²SCAN relaxed the cells to zero pressure, though a cube keeps a shear stress, mostly of 1 to 2 GPa, and aged them: it put a vacancy (neutral, and +2) or a proton at each O, or a hydride beside each metal atom, relaxed, undid that and relaxed again, and kept forms that were over 0.04 eV lower with no O–O or metal–metal bond. A wider search can still find lower ones. A sputtered or ALD film isn't made so, and its structure may differ.", "known_errors": "A random sample of defects was repeated, across some tens of amorphous oxides of In or Sn with various other cations. At the same structures, 34 r²SCAN levels differed in VASP by 0.03 eV, and 70 formation energies by 0.05 (root mean squares; 2 and 4% of the gap). From each method's conduction edge, 136 levels lay on average 0.53 eV higher in r²SCAN than in the RPA with G₀W₀'s edge, and 0.38 higher in HSE06 (20 and 14% of G₀W₀'s gap). DD-PBE0's and HISS's differed from the RPA's by 2 and 4% of it (root mean squares), though their gaps are 19 and 23% wider. None of those was a one-electron level, or that of a hydroxyl's own search. At 16 sites in ten oxides with other cations than In, Ga and Zn, about 50% more starts were added to r²SCAN's search for a hydroxyl at −1. Fourteen kept their energy within 0.05 eV. One came out 0.09 eV higher, and one 0.74 lower, which lowers its level by about a third of r²SCAN's gap. The following tests are of the same methods in amorphous In–Ga–Zn oxides. At 34 sites r²SCAN's search was repeated with twice the effort and another seed. Of their 60 forms, 49 kept their energy within 0.05 eV. Seven came out lower, by up to 0.4 eV (about 30% of r²SCAN's gap), and four higher, by up to 0.75. Forms in five compositions were relaxed again in cells eight times as large, in r²SCAN at the lower cutoff and with no new search. Some bare vacancies then gave their electrons to the band, and fell by 0.4 to 1.5 eV (30% of r²SCAN's gap or more), so the small cell can hold forms that a film wouldn't. They were all three neutral ones whose filled level lay within 0.3 eV of the conduction edge, three of 13 from there to 0.7, and seven of nine at +1 within 0.6, but none of 13 deeper forms. With electrons kept at the defect, 39 levels moved by 0.05 eV (root mean square; 4% of that gap), and 81 formation energies by 0.06, but 20 others, in which more than five atoms move over 0.5 Å, by 0.18 (15%). Those tests were made before the hydroxyl was searched at −1. With about twice the starts its energy stayed within 0.05 eV at 17 of 24 sites, fell at six, by up to 0.3 eV (about 25% of r²SCAN's gap), and rose at one, by 0.4. A site then also starts from the whole cell's other minima, which lowered about one in eight, by a median of 0.3 eV and up to 1.2. Others may be missed by as much. In cells eight times as large, 20 forms with two electrons trapped beside one H were relaxed again too. Five of the nine whose filled level lay over r²SCAN's conduction edge or within 0.3 eV of it gave them to the band, but none of 11 deeper ones. With their electrons kept, their levels moved by 0.05 eV (root mean square; 3% of r²SCAN's gap). With the hydroxyl, 13 r²SCAN levels differed in VASP by 0.02 eV (2% of the gap), and 11 lay on average 0.57 eV over the RPA's, HSE06's 0.36 over, DD-PBE0's 0.04 under and HISS's 0.06 over (19, 12, 1 and 2% of G₀W₀'s gap). The correction for images puts its whole charge at the H, which by a model of two point charges lowers its level by about 0.02 eV.", "lab_check": "Nothing that this method gives for defects in this film has been checked against measurements. Against six measured amorphous oxides with Sn or Mg, HSE06's gaps were on average 31% too narrow, and HISS's and DD-PBE0's 12 and 15% off (root mean squares). What follows is of the same method in oxides of In, Ga and Zn alone. We found no measured thermodynamic level or formation energy of this defect in an amorphous film, so those and their trends with composition are unchecked. r²SCAN and HSE06 make H a shallow donor in crystalline ZnO, In₂O₃ and β-Ga₂O₃, as H or muonium is observed to be, while DD-PBE0 and HISS put its (+1/−1) level 0.3 eV under β-Ga₂O₃'s conduction edge. In dense amorphous InGaZnO₄ each method makes the lowest H⁺ stabler than the lowest H⁻ up to the conduction edge, in all eight cells, and in HSE06 no neutral atom was stable at any of 58 sites, as measured carriers and muons imply. A hydroxyl beside two trapped electrons, which was searched after that check, is stabler than the cell's lowest H⁺ at the edge in one of them in DD-PBE0 and HISS, and in none in r²SCAN or HSE06. With no bar set, H⁻'s filled level there (at the 50 or so sites where it stood out from the valence band) was on average 27% shallower in HSE06 than a measured state that grows with H but may be OH's, and 3 to 6% deeper in HISS and DD-PBE0. Five of hydrogen's harmonic wavenumbers in crystalline ZnO and In₂O₃ were 5.3% from measured ones in r²SCAN (root mean square, with the stretches' anharmonicity taken out), which just misses our bar of 5%. HSE06's gap of amorphous InGaZnO₄ is 21% under measured ones, and DD-PBE0's and HISS's are 8 to 9% over.", "cell": {"atoms": "In50 Mg10 O85", "side_Å": 12.32, "film's_density_g/cm³": 6.47}, "site": "cell 3, site 144, an O that was chosen at random, apart from its cell's others", "cell's_gap_eV": {"r²SCAN": 1.24, "HSE06": 2.15, "DD-PBE0": 2.88, "HISS": 3.07, "HSE06, relaxed": 2.15}, "calculated_static_permittivity_in_the_correction": 14.6, "charges": [{"charge": "+1", "starting_structures": "54, of which 8 went to another place or bonding", "hydrogen_is": "a hydroxyl", "hydrogen": [{"nearest_O_Å": 0.975, "next_O_Å": 1.87, "between_those_O_Å": 2.62, "nearest_O's_metals": "Mg at 2.06 Å (6 O), In at 2.26 Å (6 O), In at 2.34 Å (5 O)", "Bader_charge_e": 0.58}], "from_the_chosen_site_Å": 0.86, "film's_change": {"furthest_move": "In by 1.07 Å", "move_over_0.5_Å": "2 In and 7 O", "bonds_broken": "3 In–O and 1 Mg–O", "bonds_made": "4 In–O and 1 Mg–O"}, "atoms_within_3.5_Å_xyz": "H 0.00 0.00 0.00; O -0.23 -0.03 -0.95; O -0.78 0.85 1.47; Mg -1.64 1.40 -0.45; O 2.31 0.72 -0.06; O 1.34 -1.51 1.37; In 1.24 1.67 -1.59; In 2.24 -1.31 -0.53; In -0.99 -1.15 2.17; In -1.32 -1.97 -1.35; O -0.12 2.78 -0.38; O 0.75 -2.68 -1.19; O -1.88 -2.31 0.62; In 0.51 2.54 1.79; O -3.04 -0.42 -1.34; O 1.26 0.39 -3.24", "H's_wavenumbers_cm⁻¹": [3548, 996, 795], "formation_energy_eV": {"r²SCAN": -1.06, "HSE06": -0.97, "DD-PBE0": -0.66, "HISS": -0.61, "HSE06, relaxed": -0.91}, "of_which_the_images'_correction_in_r²SCAN_eV": 0.09}, {"charge": "0", "searched_without": "any start from the hydroxyl beside trapped electrons, which with one electron may be a form too, and the lowest", "starting_structures": "2, of which 2 gave electrons to the conduction band", "no_form": "r²SCAN found none here, and the hybrids weren't tried."}, {"charge": "−1", "searched_as": "H⁻ on metal", "starting_structures": "45, of which 9 went to another place or bonding and 14 gave electrons to the conduction band", "hydrogen_is": "H on metal", "hydrogen": [{"nearest_O_Å": 2.437, "its_metals": "In at 1.88 Å (5 O), In at 1.93 Å (4 O)", "Bader_charge_e": -0.44}], "from_the_chosen_site_Å": 3.22, "film's_change": {"furthest_move": "O by 1.11 Å", "move_over_0.5_Å": "5 O", "bonds_broken": "4 In–O and 1 Mg–O", "bonds_made": "5 In–O"}, "atoms_within_3.5_Å_xyz": "H 0.00 0.00 0.00; In 0.23 0.03 -1.87; In 1.19 0.36 1.48; O 1.66 -1.63 0.72; O 0.43 2.27 -1.21; O -1.99 0.27 -1.72; O -2.42 0.71 0.94; O -0.26 1.58 2.30; In -1.86 2.13 -0.63; O 2.44 0.05 -1.80; In -2.97 -0.98 -0.20; O -0.16 -1.83 -2.63; O 2.69 1.66 0.78; Mg -1.65 0.33 2.83; O -0.94 -3.23 -0.03", "H's_wavenumbers_cm⁻¹": [1442, 895, 714], "highest_filled_Kohn–Sham_level_with_over_8%_on_H,_where_near_or_over_the_valence_edge_eV": {"r²SCAN": -1.01, "HSE06": -1.83, "DD-PBE0": -2.54, "HISS": -2.64, "HSE06, relaxed": -1.87}, "formation_energy_eV": {"r²SCAN": 1.61, "HSE06": 1.48, "DD-PBE0": 1.15, "HISS": 1.03, "HSE06, relaxed": 1.48}, "of_which_the_images'_correction_in_r²SCAN_eV": 0.06, "to_add_for_a_free_energy_eV": {"for its H, against 0.05 bar of H₂": {"100 °C": 0.31}}}, {"charge": "−1", "searched_as": "a hydroxyl beside two trapped electrons", "starting_structures": "91, of which 60 gave electrons to the conduction band, 5 trapped their charge elsewhere in the film and 5 went to another place or bonding", "hydrogen_is": "a hydroxyl", "hydrogen": [{"nearest_O_Å": 1.005, "next_O_Å": 1.58, "between_those_O_Å": 2.59, "nearest_O's_metals": "In at 2.13 Å (6 O), In at 2.18 Å (6 O), In at 2.36 Å (6 O)", "Bader_charge_e": 0.62}], "trapped_electrons": {"of_the_highest_filled_level": "In with 4 O has 20% (and gains 0.67 e), In with 4 O has 14% (and gains 0.42 e)", "closest_of_those_metals": "In–In at 2.81 Å, against 3.34 in the perfect film"}, "from_the_chosen_site_Å": 2.7, "film's_change": {"furthest_move": "O by 2.28 Å", "move_over_0.5_Å": "4 O and 2 In", "bonds_broken": "5 In–O and 3 Mg–O", "bonds_made": "10 In–O and 1 Mg–O"}, "atoms_within_3.5_Å_xyz": "H 0.00 0.00 0.00; O -0.39 -0.47 -0.80; O 0.59 0.66 1.31; In 1.92 1.59 -0.30; In -2.46 0.23 -0.88; In 0.13 -2.54 -0.80; In -0.30 -0.88 2.52; O -1.60 2.22 -0.28; O 1.93 0.44 -2.22; In -1.18 2.08 1.81; O -2.78 -0.37 1.09; O 0.68 -2.53 1.49; In -0.01 0.06 -3.07; O 3.30 0.13 0.21; O 2.24 -2.47 -1.07", "H's_wavenumbers_cm⁻¹": [2861, 1140, 1091], "trapped_electrons'_Kohn–Sham_level_eV": {"r²SCAN": -0.35, "HSE06": -0.88, "DD-PBE0": -1.55, "HISS": -1.41, "HSE06, relaxed": -1.01}, "formation_energy_eV": {"r²SCAN": 1.02, "HSE06": 1.13, "DD-PBE0": 0.82, "HISS": 1.18, "HSE06, relaxed": 1.03}, "of_which_the_images'_correction_in_r²SCAN_eV": 0.05, "relaxed_at_+1,_in_r²SCAN_at_the_lower_cutoff": {"over_the_form_given_at_+1_eV": 2.21, "film's_furthest_atom_from_its_first_place_Å": 2.33}}], "level_(+1/−1)_from_the_conduction_edge_eV": {"r²SCAN": 1.04, "HSE06": 1.05, "DD-PBE0": 0.74, "HISS": 0.82, "HSE06, relaxed": 0.97}, "that_level_with_each_form_at_−1_eV": {"searched as H⁻ on metal": {"r²SCAN": 1.34, "HSE06": 1.22, "DD-PBE0": 0.91, "HISS": 0.82, "HSE06, relaxed": 1.19}, "searched as a hydroxyl beside two trapped electrons": {"r²SCAN": 1.04, "HSE06": 1.05, "DD-PBE0": 0.74, "HISS": 0.89, "HSE06, relaxed": 0.97}}, "stable_charge_at_the_conduction_edge,_before_any_hop": {"r²SCAN": "+1", "HSE06": "+1", "DD-PBE0": "+1", "HISS": "+1", "HSE06, relaxed": "+1"}, "those_methods_agree_on_it": true, "notes": ["In the second form at −1, the film doesn't go back once the defect is undone, but in r²SCAN stays 1.57 eV over where it began."], "note_on_the_runs": "A run of rough relaxations has up to four, with the time of all and the steps of the longest.", "run_times": ["rough r²SCAN relaxations of a search, in our DFT code, 59 runs (145 to 146 atoms): 65 to 1,645 s each on 4 vCPUs (AMD EPYC, Intel Xeon).", "relaxations with a learned potential, and not DFT, 2 runs (146 atoms): 6 to 7 s each on one shared H100.", "r²SCAN relaxation and single point, in our DFT code, 7 runs (145 to 146 atoms): 116 to 425 s each on 8 vCPUs (AMD EPYC, Intel Xeon).", "single points in HSE06, DD-PBE0, HISS, with the search for lower states, in our DFT code, 4 runs (145 to 146 atoms): 39 to 66 s each on one H100.", "HSE06 relaxation and single point, in our DFT code, 4 runs (145 to 146 atoms): 21 to 30 s each on one H100.", "r²SCAN force constants by finite differences, in our DFT code, 3 runs (146 atoms): 237 to 470 s each on 8 vCPUs (AMD EPYC, Intel Xeon).", "the molecule H₂ in each method, in our DFT code (2 atoms): 42 s on one H200.", "single points in r²SCAN, HSE06, DD-PBE0, HISS, with the search for lower states, in our DFT code (145 atoms): 125 s on one H100.", "single points in HSE06, with the search for lower states, in our DFT code (145 atoms): 32 s on one H100."]}